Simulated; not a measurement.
{"material": "amorphous SiO₂/largely crystalline HfO₂ with an oxide layer of 75% Sr and 25% Li", "family": "dipole layers between amorphous silica and largely crystalline hafnia", "design": {"dopant": "Sr", "codopant": "Li", "share": 25}, "added_cations_1e14_per_cm2": {"Li": 1.81, "Sr": 5.44}, "method": "Learned potentials made this structure. NEP89 quenched the two films, and PET-MAD relaxed them, and then, with every mass set to 25 u, melted the middle of the stack at 5000 K, held it at 3200 K for 4.5 ps, cooled it to 1400 K in 9 ps and then to 100 K, and relaxed it. r²SCAN at 500 eV (PAW, Γ point, dipole correction) then relaxed it for up to 12 steps, towards 0.12 eV/Å. Atoms tagged 0 stayed where the potentials put them, and those tagged 2 moved as one body. The undoped stacks' and crystalline oxides' values were calculated beforehand in the DFT code, with the same PAW files. A threshold shift is the vacuum step of a blank, which is the same stack with a layer of HfO₂, less this stack's.", "check_against_measurements": "This method missed its check: for six elements, differences between mean shifts were 0.32 V off, where 0.25 was allowed and predicting no change gives 0.44. That supports a large change's direction, and not its size. The other quantities are unchecked. No measured shift was compared for Li. Measured with Sr alone, in other stacks: the most negative of five caps of unknown dose (Kirsch et al., Applied Physics Letters, 2008), whose shifts were 0.25 to 0.6 V in size (Sivasubramani et al., VLSI Symposium 2007).", "limits": "There is no silicon channel, gate metal or fixed charge, and the layer was put at the interface by hand. The potentials have no explicit long-range electrostatics. PET-MAD's energies favour large dipoles more than r²SCAN's do, so it probably exaggerates differences between layers. The slab's free faces can set its gap. The melt's height is fixed by an assumed volume for each oxide, which the added thickness mostly repeats.", "note": "This is one small glass. Its step scatters from glass to glass by 0.6 to 1.2 V, depending on the layer, so only the mean of many is a prediction. A state's shares are as the DFT code divides it among the atoms, and another division would give other shares.", "zero_of_the_shifts": "The blank only adds HfO₂ to HfO₂, which should shift nothing, yet its vacuum step lies 0.26 ± 0.05 V from that of the stack with no layer, for an unknown cause. So the zero of these shifts is unsure by about that much, and those from the blank were mostly more negative than the measured ones.", "threshold_shift_of_all_cells_V": {"mean": -1.219, "standard_error": 0.075, "cells": 128, "mean_from_the_stack_with_no_layer": -0.954}, "r2SCAN": {"vacuum_step_hafnia_less_silica_eV": -1.108, "slab_gap_eV": 4.09, "highest_filled_state_shares": {"O": 0.93, "Si": 0.02, "Hf": 0.05, "Sr": 0.01, "Li": 0.0}, "lowest_empty_state_shares": {"O": 0.39, "Si": 0.0, "Hf": 0.61, "Sr": 0.0, "Li": 0.0}, "threshold_shift_V": -0.261, "largest_force_left_eV_per_angstrom": 0.083, "dopants": {"Li": {"effective_coordination_number": 2.68, "oxygen_bond_angstrom": 1.893, "share_of_its_oxygens_on_Si": 1.0, "share_of_its_oxygens_on_Hf": 0.0}, "Sr": {"effective_coordination_number": 5.17, "oxygen_bond_angstrom": 2.493, "share_of_its_oxygens_on_Si": 0.65, "share_of_its_oxygens_on_Hf": 0.46}}, "Si_O_Si_bridges": 41, "oxygens_on_one_Si": 14, "O_O_bonds": 0}, "structure_from_the_learned_potentials": {"cell_angstrom": [10.5, 10.5, 29.0], "elements": "O O Si O O O O Si Si O O Si O O O Si O O Si Si Si O O Si O O O Si O O Si Si O O O O O Si Si O O O Si Si O O Si O O Si O O O O O O O O O Si O Si Si O O O O Si Si O O Si Hf O O O Hf Hf O O O Hf O Hf O Hf Hf O O Hf Hf O O O O Hf O O O O Hf Hf O Hf Hf O O O O O O O O O Hf Hf Hf Hf O O O O O Hf O O Hf O O O O Hf O O O Hf Hf O O O Hf O O O Sr O Li Sr Sr Sr O Sr O Li O O O O Sr", "tags": "100010111010110001101101111100110011101101010001000101011110010100001000112212121111212222222122211212122112112211121222122111111112122211221221111111111111111", "positions_angstrom": [[9.387, 1.414, 11.361], [0.514, 7.755, 8.153], [7.578, 5.099, 6.192], [5.448, 2.96, 7.546], [9.339, 6.464, 12.536], [6.96, 9.418, 5.974], [2.128, 8.1, 12.089], [7.706, 1.274, 14.616], [3.258, 0.206, 9.732], [1.35, 4.02, 5.607], [1.934, 8.039, 14.819], [0.034, 3.964, 6.592], [2.392, 0.48, 11.014], [7.165, 8.612, 16.206], [3.249, 5.728, 5.838], [6.077, 6.374, 8.445], [7.47, 6.648, 5.618], [9.963, 5.984, 10.024], [9.116, 0.197, 10.299], [3.808, 7.034, 6.602], [5.382, 3.077, 11.074], [6.395, 2.14, 10.179], [5.039, 7.69, 5.773], [0.179, 0.699, 14.5], [1.26, 5.594, 12.028], [0.948, 10.109, 13.51], [7.491, 10.311, 10.604], [5.481, 6.034, 11.452], [6.71, 7.757, 7.878], [0.316, 5.029, 7.783], [6.249, 0.56, 9.844], [2.227, 8.994, 13.595], [4.504, 6.445, 7.976], [2.979, 3.756, 7.679], [9.106, 0.406, 14.692], [3.574, 9.866, 13.702], [9.749, 3.926, 11.873], [4.164, 3.02, 8.503], [10.143, 5.48, 11.594], [9.797, 7.776, 16.241], [4.05, 3.232, 5.355], [1.937, 6.447, 9.708], [5.555, 2.891, 5.94], [8.262, 7.413, 16.374], [9.461, 0.794, 8.786], [3.743, 1.508, 8.911], [9.966, 0.881, 7.256], [4.857, 10.218, 10.201], [0.534, 10.145, 6.944], [2.902, 4.169, 6.087], [2.411, 9.718, 8.683], [6.166, 6.426, 10.031], [6.595, 4.036, 5.427], [6.008, 4.475, 11.689], [0.008, 2.388, 6.98], [6.549, 0.366, 14.025], [0.209, 2.095, 13.55], [3.867, 6.215, 11.384], [6.057, 6.916, 12.634], [0.559, 6.25, 8.794], [9.084, 4.483, 6.026], [9.448, 2.488, 12.544], [1.488, 8.949, 7.597], [4.409, 3.763, 9.914], [8.576, 0.774, 6.446], [6.12, 1.372, 5.764], [6.996, 5.216, 7.727], [7.029, 0.372, 6.7], [2.326, 6.624, 11.298], [2.605, 8.134, 6.711], [6.599, 0.377, 8.325], [6.583, 7.89, 6.254], [3.539, 4.321, 15.707], [3.013, 9.069, 20.037], [6.52, 5.498, 23.637], [1.6, 0.25, 21.831], [4.416, 3.576, 19.515], [2.712, 8.996, 22.113], [5.271, 5.303, 16.142], [9.377, 3.748, 21.633], [8.502, 2.044, 19.864], [1.762, 5.254, 18.208], [3.099, 2.358, 15.736], [9.45, 3.902, 19.443], [4.077, 2.0, 23.601], [1.907, 1.927, 17.514], [0.125, 0.246, 23.218], [4.13, 0.25, 21.637], [9.326, 1.999, 23.592], [2.714, 1.999, 22.122], [7.961, 5.497, 22.109], [9.324, 5.502, 23.588], [6.521, 8.992, 23.638], [3.056, 1.98, 19.901], [1.268, 1.998, 23.645], [5.376, 0.244, 23.222], [4.128, 3.746, 21.638], [7.855, 7.155, 18.039], [7.864, 5.946, 15.835], [6.847, 3.745, 21.83], [3.966, 7.258, 19.507], [5.375, 7.244, 23.216], [8.162, 3.83, 17.928], [5.375, 3.745, 23.223], [7.963, 1.996, 22.115], [8.192, 5.453, 20.055], [2.909, 5.376, 20.005], [1.598, 3.747, 21.832], [5.636, 1.889, 19.768], [5.688, 3.425, 17.868], [9.375, 7.246, 21.626], [6.848, 0.246, 21.828], [3.126, 3.72, 17.936], [5.322, 8.71, 19.101], [7.092, 1.969, 18.168], [0.123, 3.747, 23.221], [9.664, 0.075, 19.524], [2.711, 5.499, 22.115], [1.267, 5.5, 23.639], [9.379, 0.251, 21.63], [0.669, 0.792, 18.622], [4.126, 7.245, 21.631], [6.52, 1.994, 23.642], [4.243, 0.231, 19.427], [8.354, 0.231, 18.015], [0.039, 5.783, 19.109], [6.983, 9.223, 18.131], [2.684, 7.069, 18.012], [8.044, 9.002, 19.98], [5.342, 5.689, 19.1], [3.824, 4.304, 13.856], [0.122, 7.247, 23.213], [10.476, 8.743, 19.176], [1.594, 7.248, 21.821], [4.078, 8.995, 23.588], [7.961, 8.996, 22.107], [6.604, 5.216, 17.596], [5.788, 0.328, 17.844], [6.845, 7.246, 21.82], [1.269, 8.994, 23.638], [9.259, 7.239, 19.579], [9.327, 8.998, 23.583], [4.076, 5.5, 23.593], [0.596, 3.429, 18.351], [0.324, 6.33, 14.603], [0.926, 0.876, 15.904], [1.063, 9.733, 11.316], [1.36, 9.01, 17.169], [2.749, 2.077, 13.024], [4.737, 0.568, 15.653], [1.762, 5.158, 16.174], [6.542, 4.887, 14.062], [3.172, 0.351, 17.722], [9.084, 7.831, 11.193], [4.836, 2.119, 12.177], [9.906, 9.381, 10.655], [7.188, 1.94, 16.003], [8.128, 2.537, 13.526], [5.642, 9.348, 12.524]]}, "structure_after_r2SCAN": {"cell_angstrom": [10.5, 10.5, 29.0], "elements": "O O Si O O O O Si Si O O Si O O O Si O O Si Si Si O O Si O O O Si O O Si Si O O O O O Si Si O O O Si Si O O Si O O Si O O O O O O O O O Si O Si Si O O O O Si Si O O Si Hf O O O Hf Hf O O O Hf O Hf O Hf Hf O O Hf Hf O O O O Hf O O O O Hf Hf O Hf Hf O O O O O O O O O Hf Hf Hf Hf O O O O O Hf O O Hf O O O O Hf O O O Hf Hf O O O Hf O O O Sr O Li Sr Sr Sr O Sr O Li O O O O Sr", "tags": "100010111010110001101101111100110011101101010001000101011110010100001000112212121111212222222122211212122112112211121222122111111112122211221221111111111111111", "positions_angstrom": [[9.469, 1.358, 11.329], [0.514, 7.755, 8.153], [7.578, 5.099, 6.192], [5.448, 2.96, 7.546], [9.491, 6.37, 12.596], [6.96, 9.418, 5.974], [2.178, 7.951, 11.99], [7.85, 0.933, 14.536], [3.285, 0.187, 9.717], [1.35, 4.02, 5.607], [2.089, 7.76, 14.716], [0.034, 3.964, 6.592], [2.426, 0.416, 11.011], [7.448, 8.0, 16.114], [3.249, 5.728, 5.838], [6.077, 6.374, 8.445], [7.47, 6.648, 5.618], [10.005, 5.924, 10.051], [9.144, 0.152, 10.279], [3.808, 7.034, 6.602], [5.429, 3.01, 11.031], [6.463, 2.144, 10.108], [5.039, 7.69, 5.773], [0.318, 0.434, 14.43], [1.355, 5.426, 11.933], [1.102, 9.883, 13.425], [7.518, 10.296, 10.591], [5.537, 5.926, 11.438], [6.71, 7.757, 7.878], [0.316, 5.029, 7.783], [6.278, 0.557, 9.842], [2.353, 8.748, 13.508], [4.504, 6.445, 7.976], [2.979, 3.756, 7.679], [9.257, 0.079, 14.558], [3.719, 9.588, 13.593], [9.807, 3.834, 11.993], [4.164, 3.02, 8.503], [10.217, 5.373, 11.606], [10.076, 7.164, 16.254], [4.05, 3.232, 5.355], [1.979, 6.388, 9.637], [5.555, 2.891, 5.94], [8.537, 6.799, 16.321], [9.461, 0.794, 8.786], [3.743, 1.508, 8.911], [9.966, 0.881, 7.256], [4.882, 10.199, 10.155], [0.534, 10.145, 6.944], [2.902, 4.169, 6.087], [2.411, 9.718, 8.683], [6.192, 6.405, 10.03], [6.595, 4.036, 5.427], [6.087, 4.383, 11.638], [0.008, 2.388, 6.98], [6.707, 0.058, 13.876], [0.333, 1.875, 13.538], [3.929, 6.097, 11.348], [6.123, 6.762, 12.645], [0.559, 6.25, 8.794], [9.084, 4.483, 6.026], [9.561, 2.342, 12.578], [1.488, 8.949, 7.597], [4.424, 3.732, 9.922], [8.576, 0.774, 6.446], [6.12, 1.372, 5.764], [6.996, 5.216, 7.727], [7.029, 0.372, 6.7], [2.391, 6.49, 11.218], [2.605, 8.134, 6.711], [6.599, 0.377, 8.325], [6.583, 7.89, 6.254], [3.757, 3.828, 15.673], [3.256, 8.465, 19.949], [6.768, 4.873, 23.556], [1.849, -0.375, 21.75], [4.65, 2.981, 19.441], [2.96, 8.372, 22.031], [5.533, 4.749, 16.093], [9.626, 3.123, 21.551], [8.74, 1.424, 19.797], [1.985, 4.674, 18.179], [3.38, 1.863, 15.644], [9.682, 3.293, 19.377], [4.326, 1.375, 23.52], [2.132, 1.382, 17.452], [0.374, -0.378, 23.137], [4.379, -0.374, 21.556], [9.575, 1.375, 23.511], [2.963, 1.375, 22.04], [8.21, 4.872, 22.028], [9.573, 4.878, 23.507], [6.77, 8.368, 23.556], [3.286, 1.372, 19.809], [1.517, 1.373, 23.564], [5.625, -0.381, 23.14], [4.377, 3.122, 21.556], [8.081, 6.542, 17.967], [8.156, 5.329, 15.79], [7.096, 3.12, 21.749], [4.223, 6.652, 19.429], [5.623, 6.62, 23.134], [8.42, 3.204, 17.86], [5.624, 3.121, 23.141], [8.212, 1.372, 22.033], [8.413, 4.837, 19.969], [3.154, 4.771, 19.936], [1.846, 3.123, 21.75], [5.862, 1.273, 19.704], [5.929, 2.837, 17.826], [9.624, 6.622, 21.544], [7.096, -0.379, 21.746], [3.36, 3.152, 17.872], [5.552, 8.094, 18.981], [7.317, 1.36, 18.12], [0.371, 3.123, 23.139], [9.895, -0.53, 19.438], [2.96, 4.874, 22.034], [1.516, 4.875, 23.558], [9.628, -0.374, 21.549], [0.894, 0.182, 18.52], [4.374, 6.62, 21.55], [6.769, 1.369, 23.56], [4.469, -0.379, 19.332], [8.587, -0.376, 17.931], [0.259, 5.172, 19.058], [7.223, 8.615, 18.034], [2.929, 6.478, 17.947], [8.266, 8.387, 19.89], [5.588, 5.09, 19.03], [3.838, 4.029, 13.816], [0.371, 6.622, 23.131], [10.706, 8.137, 19.127], [1.843, 6.623, 21.739], [4.326, 8.371, 23.506], [8.21, 8.372, 22.026], [6.873, 4.601, 17.542], [6.021, -0.283, 17.777], [7.094, 6.622, 21.738], [1.518, 8.37, 23.556], [9.484, 6.633, 19.501], [9.575, 8.373, 23.501], [4.325, 4.875, 23.511], [0.848, 2.834, 18.328], [0.677, 5.864, 14.545], [1.072, 0.557, 15.827], [1.096, 9.678, 11.332], [1.618, 8.459, 17.152], [2.908, 1.764, 13.05], [4.96, 0.042, 15.601], [1.962, 4.616, 16.157], [6.702, 4.707, 13.979], [3.401, -0.209, 17.615], [9.25, 7.793, 11.35], [4.941, 1.982, 12.095], [9.934, 9.333, 10.631], [7.346, 1.417, 15.985], [8.248, 2.292, 13.569], [5.746, 9.143, 12.337]]}, "run_times": ["melt and quench of 2 cells with the learned potential PET-MAD, 64 runs (159 atoms): 2,457 to 6,247 s each on 4 vCPUs (AMD EPYC, Intel Xeon).", "r²SCAN relaxation, 128 runs (159 atoms): 148 to 805 s each on 16 vCPUs (AMD EPYC, Intel Xeon).", "HSE06 single point, 4 runs (159 atoms): 485 to 818 s each on 16 vCPUs (AMD EPYC, Intel Xeon)."]}